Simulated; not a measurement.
{"property": "adsorption energy", "adsorbate": "H", "adsorbate_name": "hydrogen atom", "adsorbate_formula": "H", "surface": "bare monoclinic WO₃(001)", "series": ["Adsorption of single atoms on bare monoclinic WO₃(001), changing the element", "Adsorption of H on bare oxides, changing the oxide"], "definition": "The energy of the slab with one adsorbate, less those of the relaxed clean slab and the free adsorbate, so that a negative one means binding. It has no zero-point, thermal or spin–orbit term.", "method": "Plane-wave PAW DFT, with a dipole correction and Gaussian smearing of 0.01 eV, extrapolated to none. r²SCAN+rVV10 relaxed the slabs at a cutoff of 570 eV with a shifted 2×2 mesh. rev-vdW-DF2, RPBE-D3 and HSE06-D3 are self-consistent single points on those structures, at 510 eV. D3 is the dftd3 library's, with zero damping for RPBE and Becke–Johnson damping for HSE06. The free adsorbate is in a box, at Γ. The DFT code's cutoffs are the middle of a smooth edge, and its single points have its search for lower electronic states. Its runs with the adsorbate are spin-polarised, with the total moment held. This state may have a partly filled band, so it and the clean slab also had single points with a shifted 4×4 mesh. Those move its energy in r²SCAN+rVV10 only by 0.02 eV (1% of the first value), and the first mesh's values are kept.", "slab": "The slab was cut from the bulk crystal, with 4 layers of octahedra, of which the lowest 2 are held. Half of the outer W keep their upright O. Its back is bare and relaxed. Its cell has 96 O and 32 W, and one adsorbate on one side, which is 0.92 per nm².", "search": "The learned potential PET-MAD with D3 proposed poses from 64 starts and 8 further moves. DFT took a few steps in 10 trials, and went on to relax 3. The search didn't look for reactions with the surface or for sites beneath it, which may lie lower. Starts were put in contact, so a barrier may lie between the gas and a structure here.", "known_errors": "Against 25 measured energies of small molecules on bare MgO, TiO₂ and ZnO, r²SCAN+rVV10 passed our check. It missed them by 0.12 eV on average (20% of their mean), always binding too strongly, and changes between like cases by 0.08 eV (23%). The other methods' errors in the energies were 9% in rev-vdW-DF2, 17% in RPBE-D3, 24% in HSE06-D3 and 19% in ωB97M-V. None of those adsorbates was a radical or a reactive fragment, so this case counts as unchecked. In 76 adsorptions of molecules on silicon and, less often, its oxide and nitride, mostly weak ones, the mean differences from our values corrected to CCSD(T) were 8% (0.05 eV) for r²SCAN+rVV10, 10% for rev-vdW-DF2, 12% for ωB97M-V, 15% for RPBE-D3 and 17% for HSE06-D3. In 70 random cases, two searches that were at least as thorough as this one differed by over 0.05 eV in five (by up to 1.2 eV, or about 50%), and in a sixth only one of them found a minimum with the molecule whole. So a lower structure is missed in a few per cent or more. In 25 cases, 1.3 to 2 times the area moved the energy by 0.02 eV on average (1%), and 0.19 at most. In 27 cases on nine crystalline faces, a slab half as thick again moved it by 0.01 eV on average (1%) and 0.08 at most, but on rutile TiO₂(110) the thickness moved it by up to 0.3 eV (12%).", "notes": ["The crystal's relaxed lattice is up to 2.5% from the measured one (Acta Cryst. B 25, 1420), and the slab's W planes lie 3 to 4% further apart than in that relaxed crystal."], "doubts": ["Some of these results are doubtful; see the notes after them."], "adsorption_energy_eV": {"r²SCAN+rVV10": -2.82, "rev-vdW-DF2": -2.85, "RPBE-D3": -2.73, "HSE06-D3": -2.78}, "agreement": "The 4 functionals agree on the sign. They span 0.12 eV, or 4% of r²SCAN+rVV10's value.", "the_same_from_half_of_H2_eV": {"r²SCAN+rVV10": -0.48, "rev-vdW-DF2": -0.42, "RPBE-D3": -0.44, "HSE06-D3": -0.51}, "in_r²SCAN+rVV10": {"geometry": {"about": "A bond here is a distance within 0.4 Å of the sum of two covalent radii, or 0.3 Å with H.", "binding": "It is bonded to 1 O of the surface.", "bonds_to_the_surface": {"adsorbate H to surface O (which had bonds to 2 W)": {"ang": [0.98], "bond_index_ICOBI": [0.73]}}, "height_of_its_lowest_H_over_the_outermost_O_ang": -1.54, "largest_move_in_the_slab_but_for_H_ang": {"O": 0.27}, "shortest_distance_to_its_periodic_images_ang": 10.42}, "parts_of_the_energy_eV": {"straining_the_slab": 1.12, "joining_the_two_in_those_shapes": -3.94}, "rVV10's_term_within_the_whole_eV": -0.04, "bader_charges_e": {"net_on_the_adsorbate's_atoms": 0.63, "at_its_closest_bonds_before_and_after": {"surface O (which had bonds to 2 W)": [-1.11, -1.23]}}, "shift_of_the_vacuum_level_on_adsorption_eV": -0.02, "moments_muB": {"free_adsorbate": 1.0, "clean_slab": 0.0, "slab_with_the_adsorbate": 1.0, "of_which_on_the_adsorbate_by_hirshfeld": 0.0, "largest_on_an_atom_of_the_slab": {"W": 0.15}}, "vibrations": {"about": "Harmonic and unscaled. The slab is fixed. Modes against the surface are rough, and those under 100 cm⁻¹ aren't listed.", "adsorbed_per_cm": [3387, 1170, 617], "change_of_zero_point_energy_on_adsorption_eV": 0.32}, "other_relaxed_structures": [{"binding": "It is bonded to 1 O of the surface.", "closest_bonds": ["adsorbate H to surface O (which had bonds to 2 W), 0.97 Å"], "energy_from_the_same_zero_eV": -2.74}], "structure": {"about": "In Å, from the slab's nearest atom, with z along the outward normal.", "cell_ang": [[10.416, 0.0, 0.0], [-0.042, 10.416, 0.0], [0.0, 0.0, 33.0]], "adsorbate": ["H 0.69 0.68 0.12"], "nearest_atoms_of_the_slab": ["O 0.00 0.00 0.00", "O 2.03 2.12 -0.11", "O 2.41 -0.49 -0.48", "O -0.51 2.54 -0.12", "W 0.98 -1.65 -0.77", "W -1.79 1.12 0.00", "W 3.62 0.99 0.01", "W 0.96 3.57 -0.73", "O -2.02 1.09 1.67", "O -1.32 1.09 -2.30", "O 3.63 0.75 1.68", "O 0.56 -1.52 -2.44", "O -0.40 -2.63 -0.04", "O -2.72 -0.44 -0.51", "O 0.95 3.30 -2.44", "O 3.58 1.35 -2.29"]}}, "orbital_levels_from_the_vacuum_eV": {"about": "A thin slab's edges differ from a thick crystal's, and may be those of either face. An empty level within 1.2 eV of the vacuum is left out.", "r²SCAN+rVV10": {"clean_slab_over_the_whole_zone": {"highest_filled": -8.24, "lowest_empty": -6.9}, "free_adsorbate": {"highest_filled": -7.98}, "clean_slab_on_the_mesh": {"highest_filled": -8.37, "lowest_empty": -6.31}, "with_the_adsorbate_on_the_mesh": {"highest_filled": -6.41, "lowest_empty": -6.29, "shares_of_those_on_the_adsorbate": [0.0, 0.0]}}, "HSE06": {"clean_slab_over_the_whole_zone": {"highest_filled": -8.99, "lowest_empty": -6.78}, "free_adsorbate": {"highest_filled": -8.71}, "clean_slab_on_the_mesh": {"highest_filled": -9.12, "lowest_empty": -6.17}, "with_the_adsorbate_on_the_mesh": {"highest_filled": -6.54, "lowest_empty": -6.15, "shares_of_those_on_the_adsorbate": [0.0, 0.0]}}}, "notes_on_the_results": {"doubts": ["In HSE06, the DFT code gave the warning gap_may_close for the slab with the adsorbate.", "With the adsorbate the slab has little or no gap in r²SCAN+rVV10, so the energy may depend more than usual on the cell, the mesh and the functional."]}, "runs_below": "They are those on the slab with its adsorbate, and any that ran out of memory. The references' had like inputs, and are left out with their warnings. The first steps were stopped after six on purpose, which the DFT code can call a failure.", "run_times": ["search for poses with the learned potential PET-MAD-S 1.6.0 and D3 (129 atoms): 513 s on 16 vCPUs (Intel Xeon).", "r²SCAN+rVV10 first steps from several poses in the DFT code, 3 runs (129 atoms): 552 to 1,647 s each on 16 vCPUs (AMD EPYC, Intel Xeon).", "r²SCAN+rVV10 relaxation (129 atoms): 192 s on 16 vCPUs (AMD EPYC).", "r²SCAN+rVV10 forces at displaced structures, for vibrations, in the DFT code (129 atoms): 414 s on 16 vCPUs (AMD EPYC).", "r²SCAN+rVV10 single point, 2 runs (129 atoms): 261 to 738 s each on 16 vCPUs (AMD EPYC, Intel Xeon).", "rev-vdW-DF2 and RPBE single points (129 atoms): 270 s on 16 vCPUs (AMD EPYC).", "run in the DFT code that needed more memory: 803 s on 16 vCPUs (AMD EPYC).", "HSE06 single point (129 atoms): 1,148 s on 32 vCPUs (AMD EPYC).", "r²SCAN+rVV10 single point (129 atoms): 472 s on 32 vCPUs (AMD EPYC)."]}